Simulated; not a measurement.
{"formula": "Sc4NTe3", "space_group": "Cmmm", "property": "relaxed structure and formation energy", "method": {"name": "r²SCAN", "program": "dft", "known_error": "On compounds other than oxides and halides in our tests, it missed measured formation enthalpies by 0.06 eV per atom and volumes by 1.6% on average. Its competing phases and elements may have used any of our builds. Put on one zero, their energies agreed within 0.13 meV per atom in nine of ten, but about one magnetic run in fifty ended in another state."}, "notes": ["The values with spin–orbit coupling rest on a further run, with no atom moved and the spins started along c. All the others leave it out.", "The hull is built from a list of measured and predicted phases of these elements, in the same method. Most of those were relaxed by a learned potential and then loosely by DFT, which in a few left the potential's cell as it was.", "In our tests the cohesive energies of 22 transition metals missed by 0.4 eV per atom on average, and a compound carries its elements' errors in proportion.", "The states at the Fermi level are averaged over about 0.1 eV.", "A label such as Sc1 counts that element's sites, in the structure's order.", "The formation energy is relative to hcp Sc (ferromagnetic in r²SCAN, unlike the real metal; the moments lower that metal by about 40 meV per Sc atom), N₂ molecules and trigonal Te.", "Our list of phases has no other structure of this formula, so none was compared."], "caution": "Some of these results are doubtful; see the notes after them.", "values": {"formation_energy_eV_per_atom": -1.315, "energy_above_hull_meV_per_atom": 236, "cohesive_energy_eV_per_atom": 4.78, "band_gap_eV": 0.0, "states_at_fermi_level_per_eV_per_atom": 0.59, "unenhanced_sommerfeld_coefficient_mJ_per_K2_per_mol_of_atoms": 1.4, "density_g_per_cm3": 5.49, "volume_Å3_per_atom": 21.82, "magnetic_order": "ferromagnetic", "kind_of_order_is_decided_in_this_method": false, "net_moment_μB_per_formula_unit": 0.33, "formation_energy_with_spin_orbit_eV_per_atom": -1.308, "band_gap_with_spin_orbit_eV": 0.0, "dimensions_of_bonding": 3, "is_polar": false, "nearest_neighbours_Å": {"Sc–N": 2.19, "Sc–Te": 2.85}, "neighbours": {"Sc1": "2 N at 2.46 Å (102° apart), 4 Te (2 at 2.89 and 2 at 3.11 Å) and 5 Sc (1 at 3.09 and 4 at 3.29 Å) [ScN₂Te₄ octahedron, angles 76 to 102°]", "Sc2": "1 N at 2.19 Å, 5 Te (4 at 2.85 and 1 at 3.52 Å) and 4 Sc at 3.29 Å [ScNTe₅ octahedron, uneven bonds, angles 76 to 104°]", "N": "6 Sc (2 at 2.19 and 4 at 2.46 Å, the nearest two 180° apart)", "Te1": "6 Sc (4 at 3.11 and 2 at 3.52 Å)", "Te2": "6 Sc (4 at 2.85 and 2 at 2.89 Å)"}, "lowest_mixture_of_other_formulas": [{"formula": "ScTe", "space_group": "P6_3/mmc", "share_of_atoms": 0.75, "formation_energy_eV_per_atom": -1.342, "structure_is_from": "the Materials Project"}, {"formula": "ScN", "space_group": "Fm-3m", "share_of_atoms": 0.25, "formation_energy_eV_per_atom": -2.18, "structure_is_from": "the Materials Project"}], "energy_above_that_mixture_meV_per_atom": 236}, "structure": {"cell": {"a": 8.004, "b": 11.417, "c": 3.82}, "sites": [["Sc", "4g", 0.3068, 0, 0], ["Sc", "4j", 0, 0.3085, 0.5], ["N", "2c", 0.5, 0, 0.5], ["Te", "2d", 0, 0, 0.5], ["Te", "4e", 0.25, 0.25, 0]], "relaxed_in": "r²SCAN", "before_relaxation": {"source": "a guess, made by putting other elements into a known structure and scaling its cell", "space_group": "Cmmm", "cell": {"a": 7.943, "b": 11.146, "c": 3.898}, "sites": [["Sc", "4g", 0.2814, 0, 0], ["Sc", "4j", 0, 0.2701, 0.5], ["N", "2c", 0.5, 0, 0.5], ["Te", "2d", 0, 0, 0.5], ["Te", "4e", 0.25, 0.25, 0]]}}, "notes_on_the_results": {"notes": ["DFT reaches this structure both by itself and after a learned potential has taken the relaxation's first steps. No distortion of lower symmetry was looked for, except any that an order of spins or orbitals brings, so the crystal may be unstable against one.", "The crystal's relaxation moved far from the starting structure.", "Through its 2 N and 4 Te, Sc1 shares edges with 12 Sc, and corners with 6 Sc (Sc–N/Te–Sc 180°). Through its 1 N and 5 Te, Sc2 shares edges with 12 Sc, and corners with 6 Sc (Sc–N/Te–Sc 180°).", "The magnetic order is undecided, since the lowest states are too close to rank with confidence. DFT often gives a metal weak moments that the real one lacks, so this one's may not be real.", "Its states at the Fermi level have no value with spin–orbit coupling, since the ground state and the further runs with it and without it don't all have the same net moment, which may or may not be the coupling's doing."]}, "run_times": {"relaxation_and_ground_state": ["The learned potential PET-MAD, first guess at the structure, which DFT may not use (8 atoms): 13 s on 4 vCPUs (AMD EPYC).", "r²SCAN single point, 10 runs (8 atoms): from 9 s (180 k-points, light settings) to 30 s (180 k-points, spin-polarised, light settings) on 4 vCPUs (AMD EPYC), summing to 2.3 min.", "r²SCAN single point, 5 runs (spin-polarised): from 12 s (16 atoms, 112 k-points, light settings) to 21 s (16 atoms, 5×5×5 k-mesh, light settings) on 16 vCPUs (AMD EPYC), summing to 80 s.", "r²SCAN relaxation (8 atoms, 240 k-points, 5 steps): 9 s on 16 vCPUs (AMD EPYC).", "r²SCAN relaxation (8 atoms, 96 k-points, 6 steps): 11 s on 4 vCPUs (AMD EPYC).", "r²SCAN single point with band energies (8 atoms, 528 k-points, bands at 221 k-points, spin-polarised): 25 s on 16 vCPUs (AMD EPYC).", "r²SCAN single point with density of states (8 atoms, 128 k-points, 1,024-point k-mesh for the density of states, spin-polarised): 11 s on 16 vCPUs (AMD EPYC).", "r²SCAN+SOC single point with density of states (8 atoms, 128 k-points, 1,024-point k-mesh for the density of states): 42 s on 16 vCPUs (AMD EPYC).", "Together these used 55 vCPU-minutes."]}}